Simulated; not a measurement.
{"formula": "Cs2OsP2", "space_group": "Ibam", "property": "band gap", "method": {"name": "HSE06, without phonons or spin–orbit coupling", "program": "dft", "known_error": "In our tests HSE06 closed several narrow gaps, of up to 0.3 eV, and an optical one of 0.75 eV. A zero can also be false where the real crystal has a lower symmetry."}, "structure": {"cell": {"a": 7.746, "b": 13.919, "c": 5.934}, "sites": [["Cs", "8j", 0.1524, 0.3456, 0], ["Os", "4a", 0, 0, 0.25], ["P", "8j", 0.1592, 0.087, 0]], "relaxed_in": "r²SCAN+rVV10", "starting_structure": "a guess, made by putting other elements into another crystal's structure, and relaxing or resizing it with learned potentials"}, "values": {"band_gap_eV": 0.0, "band_gap_with_spin_orbit_eV": null}, "ground_state": {"method": "r²SCAN+rVV10", "program": "dft", "energy_above_hull_meV_per_atom": 64, "band_gap_eV": 0.0, "band_gap_with_spin_orbit_eV": 0.0, "magnetic_order": "none"}, "notes_on_the_results": {"notes": ["HSE06 with spin–orbit coupling wasn't run, since so plain a metal would have no gap with it either."]}, "run_times": {"this_property": ["HSE06 single point with band energies (10 atoms, 48 k-points, bands at 6 k-points): 28 s on 16 vCPUs (Intel Xeon)."]}}